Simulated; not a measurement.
{"what": "The passage of one Sb atom through graphene with a six-atom hole (one ring) whose 6 rim atoms are replaced by O.", "series": ["Metals through graphene with a six-atom hole (one ring) whose 6 rim atoms are replaced by O (the metal changes)", "Sb through openings in graphene (the opening changes)"], "method": "Plane-wave PAW DFT in our DFT code, with a smooth cutoff about 540 eV, Gaussian smearing of 0.05 eV, a dipole correction and a search for lower electronic states at each minimum and top. Structures, and every value that names no other method, are from r²SCAN+rVV10 on a shifted 2×2 k-mesh, at its own lattice constant. The values of HSE06+rVV10, rev-vdW-DF2, RPBE are single points at those structures, and not their own minima or saddles. HSE06's rVV10 has our DFT code's own fitted damping. RPBE has no dispersion. Each value under energies includes the change that r²SCAN+rVV10 gave on a shifted 4×4 k-mesh. The periodic cell is neutral, with one guest, and the sheet free-standing, with no substrate, metal film or field. Energies are static, with no zero-point or thermal terms, and with collinear spin and no spin–orbit coupling.", "search": "The learned potential PET-MAD-S 1.6 proposed the structures: it dropped the atom on up to ten spots of each face (or of one, where they're alike) and put it at 16 random places in the sheet, all within 3.4 Å of the defect's middle, and relaxed 6 ways through, of which 1 had its minima relaxed in DFT. The minima and tops given here were then relaxed in r²SCAN+rVV10, with every atom free and the cell fixed, the tops by a climbing elastic band. The atom was also dropped into the widest channel in r²SCAN+rVV10 itself. The path is the lowest over all those hops, which may be joined through copies by symmetry. Hops that looked far lower than the highest weren't climbed. No path was tried on which the atom stays behind in place of one of the sheet's, so a lower route may exist. The hops include a band down the opening's middle, which r²SCAN+rVV10 climbed with no proposal.", "lab_check": "The barriers are unchecked, as we found no measured one for a metal's passage through a known opening. Against related measurements, mostly on supported sheets or bulk crystals, r²SCAN+rVV10 missed two of our marks. Taking a top under the free atom's energy plus 0.3 eV as passable, it gave 4 of 5 reported outcomes (3 of them inferred with DFT's help), but not the only one that was blocked, Au at bilayer silica. For K on graphene it gave a binding 46% (0.46 eV) stronger, and a height just over 7% lower, than those on graphite, against marks of 25% and 7%. It met our marks on 6 bond lengths in graphene's holes (1.2% off on average; 4 are EXAFS fits of N-doped carbon powders) and on adatoms' sites and magnetism (5 of 6 right, but not Co's site).", "known_errors": "The search can miss a lower path or minimum. A second one, with other random starts and twice the effort, moved 5 of 58 random cases' barriers by over 0.1 eV: one down by 0.4 eV (53%), and four up by 8 to 14%. Another learned potential led DFT to a barrier over 0.1 eV lower in 2 of 27 (by 4 to 5%), and to such a deeper minimum in 1 of 28 (by 7% of its binding). Cells about twice as large moved 10 barriers by 0.05 eV on average (1.5% of their mean, but 45% of the smallest), and their binding energies by up to 7%, though the cases that depend most on the k-mesh weren't among them. In 4 cases VASP, on the same structures, differed by up to 0.02 eV in the barrier (at most 8%) and up to 0.13 eV in the binding energy (29% of that one).", "definitions": "A minimum counts if the guest has pulled none of the sheet's atoms from its place and lies within 4.2 Å of the defect's axis, or else only where no other was found. A landing is the lowest such one that an atom dropped from that side relaxed into, which can lie within the sheet, or at which the proposed paths stopped at over 0.5 Å from the middle on that side, if the way from there has the same top. A barrier is the path's top over that landing, so it leaves out the energy to get away again afterwards. The binding energy is the free atom's and the empty sheet's, less that of the deepest minimum that counts, which needn't lie on the path. A height is over the sheet's middle plane, as that lies about the atom. The solid metal is rhombohedral Sb.", "empty_sheet": {"cell": "C60O6", "unstrained_lattice_constant_A": 2.455, "faces_are_alike": true, "widest_straight_channel_radius_to_the_nuclei_A": 2.83, "buckling_A": 0.0, "cell_moment_muB": {"r²SCAN+rVV10": 0.0, "HSE06+rVV10": 0.0, "rev-vdW-DF2": 0.0, "RPBE": 0.0}, "work_function_of_the_upper_face_eV": 4.06, "about": "This is the lowest form that was found from starts near the plain cut. One whose atoms have hopped to other sites could be lower.", "largest_move_as_the_opening_relaxed_A": 0.04}, "free_atom_moment_muB": {"r²SCAN+rVV10": 3.0, "HSE06+rVV10": 3.0, "rev-vdW-DF2": 3.0, "RPBE": 3.0}, "outcome": "In r²SCAN+rVV10 the cell's moment is 3 μB at the upper landing and 1 at the top, so the barrier assumes that the spin changes freely on the way.", "energies": {"barrier_from_above_eV": {"r²SCAN+rVV10": 1.3, "HSE06+rVV10": 1.54, "rev-vdW-DF2": 1.1, "RPBE": 1.35}, "binding_energy_eV": {"r²SCAN+rVV10": 0.2, "HSE06+rVV10": 0.21, "rev-vdW-DF2": 0.21, "RPBE": -0.1}, "top_over_the_free_atom_eV": {"r²SCAN+rVV10": 1.1, "HSE06+rVV10": 1.33, "rev-vdW-DF2": 0.89, "RPBE": 1.45}, "deepest_minimum_over_the_solid_metal_eV": {"r²SCAN+rVV10": 2.59}, "top_over_the_solid_metal_eV": {"r²SCAN+rVV10": 3.89}, "deepest_minimum_over_an_adatom_on_the_perfect_sheet_eV": {"r²SCAN+rVV10": -0.03, "HSE06+rVV10": -0.02, "rev-vdW-DF2": -0.03, "RPBE": 0.01}, "top_over_an_adatom_on_the_perfect_sheet_eV": {"r²SCAN+rVV10": 1.27, "HSE06+rVV10": 1.53, "rev-vdW-DF2": 1.07, "RPBE": 1.36}}, "agreement": {"barrier_from_above": "The 4 functionals span 0.44 eV (34% of r²SCAN+rVV10's value), and agree on the sign.", "binding_energy": "The 4 functionals span 0.31 eV (155% of r²SCAN+rVV10's value), and differ in sign.", "top_over_the_free_atom": "The 4 functionals span 0.56 eV (51% of r²SCAN+rVV10's value), and agree on the sign."}, "rates": {"about": "log₁₀ of the passages a second of an atom at the upper landing, by Arrhenius's law with an assumed, and not calculated, attempt frequency of 10¹³ per second. It leaves out getting away on the far side, and the atom's leaving by easier ways.", "at_100_C": {"r²SCAN+rVV10": -4.6, "HSE06+rVV10": -7.8, "rev-vdW-DF2": -1.9, "RPBE": -5.2, "spread_in_decades": 5.9}, "at_400_C": {"r²SCAN+rVV10": 3.3, "HSE06+rVV10": 1.5, "rev-vdW-DF2": 4.8, "RPBE": 2.9, "spread_in_decades": 3.3}}, "landing_from_above": {"height_A": 2.52, "nearest_neighbours_A": {"O": [3.78, 3.78, 3.79, 3.79, 3.79, 3.8]}, "guest_hirshfeld_moment_muB": 2.84, "guest_bader_charge_e": 0.04, "largest_move_of_a_sheet_atom_A": 0.01, "cell_moment_muB": {"r²SCAN+rVV10": 3.0, "HSE06+rVV10": 3.0, "rev-vdW-DF2": 3.0, "RPBE": 3.0}, "work_function_of_the_upper_face_eV": 4.18}, "top_of_the_path": {"height_A": 2.41, "nearest_neighbours_A": {"C": [2.14]}, "guest_hirshfeld_moment_muB": 1.52, "guest_bader_charge_e": 0.48, "sheet_bonds_opened": ["C–O from 1.39 to 2.07 Å"], "largest_move_of_a_sheet_atom_A": 0.82, "cell_moment_muB": {"r²SCAN+rVV10": 1.0, "HSE06+rVV10": 1.0, "rev-vdW-DF2": 1.0, "RPBE": 1.0}, "work_function_of_the_upper_face_eV": 4.42, "energy_of_bending_the_sheet_alone_eV": 3.06}, "path": {"about": "From above to below, in r²SCAN+rVV10, without the finer mesh. Energies count from the landing from above, and the images' include the smearing's entropy.", "steps": [{"minimum_eV": 0.0, "height_A": 2.52, "nearest_neighbours_A": {"O": [3.78, 3.78, 3.79, 3.79, 3.79, 3.8]}}, {"hop": "climbed", "top_eV": 0.64, "images_height_A": [2.52, 3.08, 3.52, 3.62, 2.68, 2.4], "images_eV": [0.0, 0.04, 0.06, 0.05, 0.64, 0.34], "images_cell_moment_muB": [3.0, 3.0, 3.0, 3.0, 1.0, 1.0]}, {"minimum_eV": 0.34, "height_A": 2.4, "nearest_neighbours_A": {"C": [2.33, 2.33]}}, {"hop": "climbed", "top_eV": 1.29, "images_height_A": [2.4, 2.47, 2.41, 2.31, 2.09, 1.48, 0.73, -0.05, -0.55], "images_eV": [0.34, 0.62, 1.29, 0.9, 0.71, 0.82, 0.36, 0.24, 0.19], "images_cell_moment_muB": [1.0, 1.0, 1.0, 1.0, 1.0, 1.0, 1.0, 1.0, 1.0], "its_dips_relaxed": [{"minimum_eV": 0.71, "height_A": 2.13, "nearest_neighbours_A": {"C": [2.17]}}]}, {"minimum_eV": 0.19, "height_A": -0.55, "nearest_neighbours_A": {"O": [2.02], "C": [2.15]}}, {"hop": "climbed", "top_eV": 1.0, "images_height_A": [-0.55, 0.24, 1.08, 1.48, 1.74, 1.95, 1.86, 1.21, 0.59], "images_eV": [0.19, 0.28, 0.4, 0.48, 0.77, 1.0, 0.75, 0.37, 0.19], "images_cell_moment_muB": [1.0, 1.0, 1.0, 1.0, 1.0, 1.0, 1.0, 1.0, 1.0]}, {"minimum_eV": 0.19, "height_A": 0.59, "nearest_neighbours_A": {"O": [2.02], "C": [2.15]}}, {"hop": "a copy of another by symmetry", "top_eV": 1.29, "images_height_A": [0.55, 0.05, -0.73, -1.48, -2.09, -2.31, -2.41, -2.47, -2.4], "images_eV": [0.19, 0.24, 0.36, 0.82, 0.71, 0.9, 1.29, 0.62, 0.34], "images_cell_moment_muB": [1.0, 1.0, 1.0, 1.0, 1.0, 1.0, 1.0, 1.0, 1.0], "its_dips_relaxed": [{"minimum_eV": 0.71, "height_A": -2.13, "nearest_neighbours_A": {"C": [2.17]}}]}, {"minimum_eV": 0.34, "height_A": -2.4, "nearest_neighbours_A": {"C": [2.33, 2.33]}}, {"hop": "a copy of another by symmetry", "top_eV": 0.64, "images_height_A": [-2.4, -2.68, -3.62, -3.52, -3.08, -2.52], "images_eV": [0.34, 0.64, 0.05, 0.06, 0.04, 0.0], "images_cell_moment_muB": [1.0, 1.0, 3.0, 3.0, 3.0, 3.0]}, {"minimum_eV": 0.0, "height_A": -2.52, "nearest_neighbours_A": {"O": [3.78, 3.78, 3.79, 3.79, 3.79, 3.8]}}], "higher_paths_tops_eV": [1.44]}, "structures": {"about": "Cartesian positions in Å, from r²SCAN+rVV10, of the guest and of 24 of the sheet's atoms about its way.", "cell": [[14.728, 0.0, 0.0], [-7.364, 12.755, 0.0], [0.0, 0.0, 14.0]], "empty": ["C -1.21 3.51 0.00", "O 0.00 2.83 0.00", "C 2.43 -2.80 0.00", "O 2.45 -1.41 0.00", "O 2.45 1.41 0.00", "C 3.64 -0.70 0.00", "C -3.67 -4.95 0.00", "C -2.45 -5.66 0.00", "C -4.90 -2.83 0.00", "C -3.66 -3.53 0.00", "C -4.89 -1.40 0.00", "C -4.89 1.40 0.00", "C -3.64 0.70 0.00", "C -1.23 -4.93 0.00", "C 0.00 -5.66 0.00", "C -2.43 -2.80 0.00", "C -1.21 -3.51 0.00", "C -3.64 -0.70 0.00", "O -2.45 -1.41 0.00", "O -2.45 1.41 0.00", "C -2.43 2.80 0.00", "C 1.23 -4.93 0.00", "O 0.00 -2.83 0.00", "C 1.21 -3.51 0.00"], "landing_from_above": ["Sb -0.01 -0.01 2.51", "C -1.21 3.51 0.00", "O 0.00 2.82 -0.01", "C 2.43 -2.80 0.00", "O 2.45 -1.41 -0.01", "O 2.45 1.41 -0.01", "C 3.64 -0.70 0.00", "C -3.67 -4.95 0.00", "C -2.45 -5.66 0.00", "C -4.90 -2.83 0.00", "C -3.66 -3.53 0.00", "C -4.89 -1.40 0.00", "C -4.89 1.40 0.00", "C -3.64 0.70 0.00", "C -1.23 -4.93 0.00", "C 0.00 -5.66 0.00", "C -2.43 -2.80 0.00", "C -1.21 -3.51 0.00", "C -3.64 -0.70 0.00", "O -2.45 -1.41 -0.01", "O -2.45 1.41 -0.01", "C -2.43 2.80 0.00", "C 1.23 -4.93 0.00", "O 0.00 -2.82 -0.01", "C 1.21 -3.51 0.00"], "top_of_the_path": ["Sb -2.31 -1.76 2.31", "C -1.22 3.52 -0.09", "O -0.01 2.83 -0.08", "C 2.44 -2.81 0.11", "O 2.45 -1.42 0.12", "O 2.44 1.41 0.01", "C 3.64 -0.71 0.07", "C -3.67 -4.96 0.09", "C -2.45 -5.68 0.06", "C -4.87 -2.82 0.05", "C -3.65 -3.55 0.19", "C -4.88 -1.39 -0.08", "C -4.90 1.43 -0.08", "C -3.68 0.76 -0.19", "C -1.21 -4.97 0.07", "C 0.02 -5.68 0.04", "C -2.39 -2.86 0.48", "C -1.19 -3.58 0.24", "C -3.64 -0.65 -0.38", "O -2.59 -1.25 -0.79", "O -2.48 1.45 -0.24", "C -2.44 2.82 -0.14", "C 1.24 -4.95 0.07", "O 0.01 -2.88 0.25", "C 1.22 -3.53 0.14"]}, "run_times": ["relaxation with r²SCAN+rVV10 in our DFT code (2 atoms): 4 s on 8 vCPUs (AMD EPYC).", "starting structures, relaxed by the learned potential PET-MAD-S 1.6 (66 atoms): 47 s on 4 vCPUs (AMD EPYC).", "r²SCAN+rVV10 relaxations in our DFT code, with searches for lower electronic states, 13 runs (66 to 67 atoms): 65 to 1,002 s each on 16 vCPUs (AMD EPYC).", "a search for resting places and paths, by the learned potential PET-MAD-S 1.6 (67 atoms): 1,554 s on 8 vCPUs (AMD EPYC).", "r²SCAN+rVV10 climbing elastic band in our DFT code, with a search for lower electronic states at its top, 6 runs (67 atoms): 656 to 1,714 s each on 16 vCPUs (AMD EPYC).", "single points in our DFT code, with searches for lower electronic states, by r²SCAN+rVV10, rev-vdW-DF2, RPBE, 4 runs (1 to 67 atoms): 119 to 563 s each on 16 vCPUs (AMD EPYC).", "HSE06+rVV10 single point in our DFT code, started from r²SCAN+rVV10's, with searches for lower electronic states, 4 runs (1 to 67 atoms): 12 to 25 s each on one H200.", "single points in our DFT code, with searches for lower electronic states, by r²SCAN+rVV10 (66 atoms): 74 s on 16 vCPUs (AMD EPYC).", "r²SCAN+rVV10 relaxation of the solid metal in our DFT code (2 atoms): 28 s on 8 vCPUs (AMD EPYC)."]}